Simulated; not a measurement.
{"formula": "S", "space_group": "R-3", "property": "relaxed structure and ground state", "method": {"name": "rev-vdW-DF2", "program": "VASP 6.6.1", "in_general": "The crystal is relaxed with density functional theory in VASP, a plane-wave PAW code, using rev-vdW-DF2, a nonlocal van der Waals functional, with spin. DFT starts from a learned potential's guess (PET-MAD or PET-OMat) where that lies near the starting structure, and from the starting structure too where the guess goes far. A few collinear magnetic orders are tried wherever a moment survives, and the relaxation keeps the starting symmetry unless such an order lowers it. All this is at 0 K, for perfectly ordered crystals, without zero-point energy, spin–orbit coupling or a Hubbard U. VASP gives the energies, forces and stresses, and our own optimiser moves the atoms and the cell, with the stress corrected for the finite cutoff."}, "values": {"volume_Å3_per_atom": 22.82, "density_g_per_cm3": 2.33, "formation_energy_eV_per_atom": 0.031, "band_gap_eV": 1.79, "least_direct_gap_eV": 1.93, "magnetic_order": "none"}, "structure": {"cell": {"a": 10.636, "c": 4.192}, "sites": [["S", "18f", 0.0423, 0.1945, 0.1084]], "relaxed_in": "rev-vdW-DF2", "starting_structure": "a measured one from the Crystallography Open Database", "before_relaxation": {"space_group": "R-3", "cell": {"a": 10.818, "c": 4.28}, "sites": [["S", "18f", 0.0428, 0.1882, 0.1055]]}}, "measured": ["Measured at an unlisted temperature: a = 10.818 Å and c = 4.280 Å (Donohue et al., Journal of the American Chemical Society, 1961; COD 9012311). The relaxed volume is 5.3% smaller. In the measured cell, the relaxed fractional coordinates put every atom within 0.08 Å of its measured place."], "notes_on_the_results": {"notes": ["Relaxed S: space group R-3, 6 atoms in the primitive cell, 22.82 Å³ per atom, 2.33 g/cm³", "Neighbours: S has 2 S at 2.09 Å (103° apart).", "The strongest bonds, judged by their lengths, form separate S₆ groups, and the shortest contact between those is S–S at 3.33 Å.", "Formation energy: 0.031 eV per atom, from orthorhombic S₈ (space group Fddd).", "Magnetism: no moments survive from a start with parallel spins.", "Band gap (rev-vdW-DF2): 1.79 eV, indirect, from the zone-boundary point k = (0, 1, 0.5) to a point near k = (0.48, −0.41, 0.15). The least direct gap is 1.93 eV, at the zone-boundary point k = (0, 1, 0.5). Here k is in the reciprocal axes of the conventional cell."]}, "run_times": {"this_calculation": ["VASP, rev-vdW-DF2 single point (6 atoms, 54 k-points, spin-polarised, light settings): 20 s on 16 vCPUs (Intel Xeon).", "The learned potential PET-OMat, finite-difference Hessian to precondition DFT's relaxation, 3 runs (6 atoms): 9 to 11 s each on 4 vCPUs (Intel Xeon), summing to 30 s.", "VASP, rev-vdW-DF2 relaxation, 3 runs (6 atoms): from 45 s (54 k-points, 3 steps) to 1.9 min (54 k-points, 8 steps) on 16 vCPUs, summing to 3.8 min.", "VASP, rev-vdW-DF2 single point with band energies (6 atoms, 112 k-points, bands at 140 k-points): 54 s on 16 vCPUs (Intel Xeon).", "Together these used 83 vCPU-minutes."]}}